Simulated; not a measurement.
{"material": "amorphous Al₀.₅Ta₀.₅O₁.₄₅N₀.₃₆ on 4H-SiC", "family": "amorphous insulators on GaN and silicon carbide", "design": {"channel": "4H-SiC", "host": "Ta", "guest": "Al", "share": 0.5, "nitrogen": 0.2}, "what": "one periodic stack of amorphous Al₀.₅Ta₀.₅O₁.₄₅N₀.₃₆ and 4H-SiC(0001), with two interfaces", "formula": "Al19Ta19C120H24N16O64Si120", "method": "Quenched from the melt with the learned potential PET-MAD, and partly relaxed in r²SCAN with the channel's inner planes held. The barriers use this stack's line-up, HSE06 edges for the channel, and dielectric-dependent PBE0 edges for the vibrating glass. The channel is two mirrored halves, whose backs are capped with hydrogen and face each other across a gap.", "check_against_measurements": {"summary": "Barriers for holes were compared with 18 photoemission values from three groups, mostly of simple oxides on GaN. A change of insulator within one group's values was 0.63 eV off, against 1.03 eV for predicting no change, but among the metal oxides alone it was hardly better than predicting no change. Barriers for electrons failed the same check (1.6 eV off, no better than no change), and oxynitrides, the interface's own dipole and the other properties are unchecked.", "properties": {"barrier for holes": {"bar": "missed, with an error in a change of 0.63 eV, where 0.5 was allowed and predicting no change gives 1.03", "least_change_taken_as_resolved": "0.65 eV"}}, "failed": {"barrier for electrons": "an error in a change of 1.63 eV, against a bar of 0.50 and 1.60 for predicting no change"}}, "known_limit": "Against 12 measured cases on GaN and SiC, ten of this method's conduction edges were within about 0.8 eV, as often high as low. MgO's was about 3 eV too low, and that of an oxide of Al and Ti 1.5 eV too high. So a change in the barrier for electrons between insulators was no better than predicting none.", "caveats": ["By our own rule, a cell is partly crystallised if its cations' strongest Bragg peak is over half a perfect crystal's. Glassy ones have 0.15 to 0.4 of it, and some lie between.", "The hybrid's gaps of these glasses can miss those of real films by about 2 eV either way. Silica's is 9.9 eV against a measured 8.9 (Afanas'ev and Stesmans, 2000), and MgO's barriers on GaN are 2.3 eV for holes and 0.1 for electrons, against a measured 1.2 and 2.8 (Supardan and colleagues, 2019)."], "against_photoemission": "This very pair wasn't compared. In the check's Al₂O₃ on 4H-SiC, the insulator's conduction edge over the channel's valence edge is 0.82 eV below one group's measured value, and the barrier for holes is 0.71 eV above one group's measured value. In the check's Al₂Hf₂O₇ on 4H-SiC, the insulator's conduction edge over the channel's valence edge is 0.24 eV below one group's measured value, and the barrier for holes is 1.01 eV above one group's measured value. Nitrogen moves the valence edge, and this design may miss by another amount.", "quench_ps": 13.8, "partly_crystallised": false, "strongest_bragg_peak_of_the_cations": 0.272, "barriers_ev": {"electrons": -0.055, "holes": 1.686}, "r2scan_gap_at_one_k_point_ev": 2.123, "largest_force_left_ev_angstrom": 0.091, "structure_from_learned_potential": {"lattice_angstrom": [[9.228, 5.328, 0.0], [-9.228, 5.328, 0.0], [0.0, 0.0, 45.224]], "sites_fractional": [["Si", 0.9979, 0.5, 0.6075], ["Si", 0.1697, 0.8405, 0.6064], ["Si", 0.0001, 0.0077, 0.6046], ["Si", 0.1665, 0.3329, 0.6071], ["Si", 0.3305, 0.667, 0.6068], ["Si", 0.3385, 0.1727, 0.6063], ["Si", 0.5038, 0.506, 0.606], ["Si", 0.6621, 0.8344, 0.6044], ["Si", 0.4997, 0.0014, 0.606], ["Si", 0.6678, 0.3376, 0.6066], ["Si", 0.8339, 0.6773, 0.6081], ["Si", 0.8325, 0.1678, 0.6047], ["C", 0.1643, 0.6687, 0.5931], ["C", 0.3349, 0.005, 0.5915], ["C", 0.1695, 0.1709, 0.5926], ["C", 0.3325, 0.4999, 0.593], ["C", 0.4963, 0.8335, 0.5917], ["C", 0.5027, 0.3381, 0.592], ["C", 0.668, 0.6705, 0.5915], ["C", 0.8315, 0.0016, 0.5917], ["C", 0.6672, 0.1703, 0.5921], ["C", 0.8342, 0.5063, 0.5939], ["C", 0.0009, 0.8392, 0.5925], ["C", 0.0016, 0.3348, 0.5922], ["Si", 0.166, 0.667, 0.551], ["Si", 0.3335, 0.0008, 0.5503], ["Si", 0.1676, 0.1677, 0.5503], ["Si", 0.3329, 0.4996, 0.5508], ["Si", 0.4986, 0.8329, 0.5503], ["Si", 0.5007, 0.3339, 0.5504], ["Si", 0.667, 0.6669, 0.5502], ["Si", 0.8328, 0.0, 0.5499], ["Si", 0.6665, 0.1675, 0.5504], ["Si", 0.8336, 0.5016, 0.5512], ["Si", 0.9999, 0.8339, 0.5506], ["Si", 0.0008, 0.3341, 0.5504], ["C", 0.1667, 0.5, 0.5365], ["C", 0.3333, 0.8333, 0.5365], ["C", 0.1667, 1.0, 0.5365], ["C", 0.3333, 0.3333, 0.5365], ["C", 0.5, 0.6667, 0.5365], ["C", 0.5, 0.1667, 0.5365], ["C", 0.6667, 0.5, 0.5365], ["C", 0.8333, 0.8333, 0.5365], ["C", 0.6667, 1.0, 0.5365], ["C", 0.8333, 0.3333, 0.5365], ["C", 0.0, 0.6667, 0.5365], ["C", 0.0, 0.1667, 0.5365], ["Si", 0.1667, 0.5, 0.4946], ["Si", 0.3333, 0.8333, 0.4946], ["Si", 0.1667, 1.0, 0.4946], ["Si", 0.3333, 0.3333, 0.4946], ["Si", 0.5, 0.6667, 0.4946], ["Si", 0.5, 0.1667, 0.4946], ["Si", 0.6667, 0.5, 0.4946], ["Si", 0.8333, 0.8333, 0.4946], ["Si", 0.6667, 1.0, 0.4946], ["Si", 0.8333, 0.3333, 0.4946], ["Si", 0.0, 0.6667, 0.4946], ["Si", 0.0, 0.1667, 0.4946], ["C", 0.1667, 0.6667, 0.4807], ["C", 0.3333, 0.0, 0.4807], ["C", 0.1667, 0.1667, 0.4807], ["C", 0.3333, 0.5, 0.4807], ["C", 0.5, 0.8333, 0.4807], ["C", 0.5, 0.3333, 0.4807], ["C", 0.6667, 0.6667, 0.4807], ["C", 0.8333, 0.0, 0.4807], ["C", 0.6667, 0.1667, 0.4807], ["C", 0.8333, 0.5, 0.4807], ["C", 0.0, 0.8333, 0.4807], ["C", 0.0, 0.3333, 0.4807], ["Si", 0.1667, 0.6667, 0.4389], ["Si", 0.3333, 0.0, 0.4389], ["Si", 0.1667, 0.1667, 0.4389], ["Si", 0.3333, 0.5, 0.4389], ["Si", 0.5, 0.8333, 0.4389], ["Si", 0.5, 0.3333, 0.4389], ["Si", 0.6667, 0.6667, 0.4389], ["Si", 0.8333, 0.0, 0.4389], ["Si", 0.6667, 0.1667, 0.4389], ["Si", 0.8333, 0.5, 0.4389], ["Si", 0.0, 0.8333, 0.4389], ["Si", 0.0, 0.3333, 0.4389], ["C", 1.0, 0.5, 0.4251], ["C", 0.1667, 0.8333, 0.4251], ["C", 0.0, 0.0, 0.4251], ["C", 0.1667, 0.3333, 0.4251], ["C", 0.3333, 0.6667, 0.4251], ["C", 0.3333, 0.1667, 0.4251], ["C", 0.5, 0.5, 0.4251], ["C", 0.6667, 0.8333, 0.4251], ["C", 0.5, 1.0, 0.4251], ["C", 0.6667, 0.3333, 0.4251], ["C", 0.8333, 0.6667, 0.4251], ["C", 0.8333, 0.1667, 0.4251], ["Si", 1.0, 0.5, 0.3833], ["Si", 0.1667, 0.8333, 0.3833], ["Si", 0.0, 0.0, 0.3833], ["Si", 0.1667, 0.3333, 0.3833], ["Si", 0.3333, 0.6667, 0.3833], ["Si", 0.3333, 0.1667, 0.3833], ["Si", 0.5, 0.5, 0.3833], ["Si", 0.6667, 0.8333, 0.3833], ["Si", 0.5, 1.0, 0.3833], ["Si", 0.6667, 0.3333, 0.3833], ["Si", 0.8333, 0.6667, 0.3833], ["Si", 0.8333, 0.1667, 0.3833], ["C", 0.1667, 0.6667, 0.3693], ["C", 0.3333, 0.0, 0.3693], ["C", 0.1667, 0.1667, 0.3693], ["C", 0.3333, 0.5, 0.3693], ["C", 0.5, 0.8333, 0.3693], ["C", 0.5, 0.3333, 0.3693], ["C", 0.6667, 0.6667, 0.3693], ["C", 0.8333, 0.0, 0.3693], ["C", 0.6667, 0.1667, 0.3693], ["C", 0.8333, 0.5, 0.3693], ["C", 0.0, 0.8333, 0.3693], ["C", 0.0, 0.3333, 0.3693], ["H", 0.1667, 0.6667, 0.3457], ["H", 0.3333, 0.0, 0.3457], ["H", 0.1667, 0.1667, 0.3457], ["H", 0.3333, 0.5, 0.3457], ["H", 0.5, 0.8333, 0.3457], ["H", 0.5, 0.3333, 0.3457], ["H", 0.6667, 0.6667, 0.3457], ["H", 0.8333, 0.0, 0.3457], ["H", 0.6667, 0.1667, 0.3457], ["H", 0.8333, 0.5, 0.3457], ["H", 0.0, 0.8333, 0.3457], ["H", 0.0, 0.3333, 0.3457], ["Si", 0.0081, 0.508, 0.9993], ["Si", 0.1681, 0.8372, 1.0], ["Si", 0.0003, 0.0024, 0.0002], ["Si", 0.1697, 0.3365, 0.9987], ["Si", 0.3374, 0.6745, 0.0005], ["Si", 0.3373, 0.1708, 0.9989], ["Si", 0.5015, 0.5036, 0.0008], ["Si", 0.6683, 0.837, 0.9999], ["Si", 0.5043, 0.0045, 0.9996], ["Si", 0.6702, 0.3357, 0.9998], ["Si", 0.832, 0.6686, 0.0004], ["Si", 0.8356, 0.1673, 0.0], ["C", 0.1707, 0.6729, 0.0145], ["C", 0.3364, 0.0039, 0.0132], ["C", 0.17, 0.1697, 0.0135], ["C", 0.3344, 0.5043, 0.0137], ["C", 0.5035, 0.8387, 0.0141], ["C", 0.5022, 0.3364, 0.0138], ["C", 0.6666, 0.6695, 0.0145], ["C", 0.8349, 0.0017, 0.0147], ["C", 0.6697, 0.1689, 0.014], ["C", 0.8372, 0.503, 0.013], ["C", 0.001, 0.8349, 0.0139], ["C", 0.0028, 0.3368, 0.0126], ["Si", 0.1673, 0.668, 0.0558], ["Si", 0.3339, 0.0008, 0.0553], ["Si", 0.1675, 0.1674, 0.0553], ["Si", 0.3333, 0.5006, 0.0555], ["Si", 0.5007, 0.8345, 0.0557], ["Si", 0.5, 0.3335, 0.0555], ["Si", 0.6665, 0.6671, 0.0558], ["Si", 0.8335, 0.0001, 0.0558], ["Si", 0.6671, 0.1668, 0.0556], ["Si", 0.8341, 0.5004, 0.0552], ["Si", 0.0001, 0.8335, 0.0556], ["Si", 0.0005, 0.3338, 0.055], ["C", 0.1667, 0.5, 0.0695], ["C", 0.3333, 0.8333, 0.0695], ["C", 0.1667, 1.0, 0.0695], ["C", 0.3333, 0.3333, 0.0695], ["C", 0.5, 0.6667, 0.0695], ["C", 0.5, 0.1667, 0.0695], ["C", 0.6667, 0.5, 0.0695], ["C", 0.8333, 0.8333, 0.0695], ["C", 0.6667, 1.0, 0.0695], ["C", 0.8333, 0.3333, 0.0695], ["C", 0.0, 0.6667, 0.0695], ["C", 0.0, 0.1667, 0.0695], ["Si", 0.1667, 0.5, 0.1113], ["Si", 0.3333, 0.8333, 0.1113], ["Si", 0.1667, 1.0, 0.1113], ["Si", 0.3333, 0.3333, 0.1113], ["Si", 0.5, 0.6667, 0.1113], ["Si", 0.5, 0.1667, 0.1113], ["Si", 0.6667, 0.5, 0.1113], ["Si", 0.8333, 0.8333, 0.1113], ["Si", 0.6667, 1.0, 0.1113], ["Si", 0.8333, 0.3333, 0.1113], ["Si", 0.0, 0.6667, 0.1113], ["Si", 0.0, 0.1667, 0.1113], ["C", 0.1667, 0.6667, 0.1253], ["C", 0.3333, 0.0, 0.1253], ["C", 0.1667, 0.1667, 0.1253], ["C", 0.3333, 0.5, 0.1253], ["C", 0.5, 0.8333, 0.1253], ["C", 0.5, 0.3333, 0.1253], ["C", 0.6667, 0.6667, 0.1253], ["C", 0.8333, 0.0, 0.1253], ["C", 0.6667, 0.1667, 0.1253], ["C", 0.8333, 0.5, 0.1253], ["C", 0.0, 0.8333, 0.1253], ["C", 0.0, 0.3333, 0.1253], ["Si", 0.1667, 0.6667, 0.167], ["Si", 0.3333, 0.0, 0.167], ["Si", 0.1667, 0.1667, 0.167], ["Si", 0.3333, 0.5, 0.167], ["Si", 0.5, 0.8333, 0.167], ["Si", 0.5, 0.3333, 0.167], ["Si", 0.6667, 0.6667, 0.167], ["Si", 0.8333, 0.0, 0.167], ["Si", 0.6667, 0.1667, 0.167], ["Si", 0.8333, 0.5, 0.167], ["Si", 0.0, 0.8333, 0.167], ["Si", 0.0, 0.3333, 0.167], ["C", 1.0, 0.5, 0.1808], ["C", 0.1667, 0.8333, 0.1808], ["C", 0.0, 0.0, 0.1808], ["C", 0.1667, 0.3333, 0.1808], ["C", 0.3333, 0.6667, 0.1808], ["C", 0.3333, 0.1667, 0.1808], ["C", 0.5, 0.5, 0.1808], ["C", 0.6667, 0.8333, 0.1808], ["C", 0.5, 1.0, 0.1808], ["C", 0.6667, 0.3333, 0.1808], ["C", 0.8333, 0.6667, 0.1808], ["C", 0.8333, 0.1667, 0.1808], ["Si", 1.0, 0.5, 0.2227], ["Si", 0.1667, 0.8333, 0.2227], ["Si", 0.0, 0.0, 0.2227], ["Si", 0.1667, 0.3333, 0.2227], ["Si", 0.3333, 0.6667, 0.2227], ["Si", 0.3333, 0.1667, 0.2227], ["Si", 0.5, 0.5, 0.2227], ["Si", 0.6667, 0.8333, 0.2227], ["Si", 0.5, 1.0, 0.2227], ["Si", 0.6667, 0.3333, 0.2227], ["Si", 0.8333, 0.6667, 0.2227], ["Si", 0.8333, 0.1667, 0.2227], ["C", 0.1667, 0.6667, 0.2366], ["C", 0.3333, 0.0, 0.2366], ["C", 0.1667, 0.1667, 0.2366], ["C", 0.3333, 0.5, 0.2366], ["C", 0.5, 0.8333, 0.2366], ["C", 0.5, 0.3333, 0.2366], ["C", 0.6667, 0.6667, 0.2366], ["C", 0.8333, 0.0, 0.2366], ["C", 0.6667, 0.1667, 0.2366], ["C", 0.8333, 0.5, 0.2366], ["C", 0.0, 0.8333, 0.2366], ["C", 0.0, 0.3333, 0.2366], ["H", 0.1667, 0.6667, 0.2603], ["H", 0.3333, 0.0, 0.2603], ["H", 0.1667, 0.1667, 0.2603], ["H", 0.3333, 0.5, 0.2603], ["H", 0.5, 0.8333, 0.2603], ["H", 0.5, 0.3333, 0.2603], ["H", 0.6667, 0.6667, 0.2603], ["H", 0.8333, 0.0, 0.2603], ["H", 0.6667, 0.1667, 0.2603], ["H", 0.8333, 0.5, 0.2603], ["H", 0.0, 0.8333, 0.2603], ["H", 0.0, 0.3333, 0.2603], ["O", 0.9837, 0.1399, 0.9107], ["Al", 0.6296, 0.9861, 0.8749], ["O", 0.5759, 0.9089, 0.738], ["O", 0.7748, 0.8731, 0.6956], ["N", 0.5263, 0.5153, 0.6438], ["O", 0.1771, 0.8226, 0.861], ["O", 0.503, 0.2021, 0.6968], ["O", 0.8363, 0.1486, 0.9641], ["O", 0.6571, 0.9879, 0.914], ["O", 0.5114, 0.6907, 0.9169], ["O", 0.6295, 0.8275, 0.8647], ["O", 0.1883, 0.3406, 0.9628], ["Ta", 0.4478, 0.117, 0.8327], ["Ta", 0.0774, 0.3371, 0.8995], ["Ta", 0.4977, 0.3813, 0.8858], ["N", 0.4749, 0.9676, 0.8511], ["N", 0.886, 0.7592, 0.8564], ["O", 0.3965, 0.2274, 0.8569], ["Al", 0.1663, 0.4989, 0.6593], ["Al", 0.947, 0.7246, 0.821], ["O", 0.9138, 0.3546, 0.9057], ["Al", 0.8739, 0.9474, 0.7938], ["N", 0.6752, 0.3394, 0.6459], ["Ta", 0.6504, 0.6041, 0.7843], ["O", 0.508, 0.0114, 0.9624], ["O", 0.568, 0.2292, 0.9076], ["Al", 0.5088, 0.8485, 0.9384], ["Ta", 0.3349, 0.5531, 0.7851], ["Al", 0.0139, 0.87, 0.6579], ["O", 0.1496, 0.0231, 0.7494], ["Ta", 0.7665, 0.0045, 0.7236], ["O", 0.2249, 0.8363, 0.7552], ["Al", 0.7939, 0.5721, 0.7226], ["O", 0.4563, 0.496, 0.8039], ["O", 0.0014, 0.8768, 0.7973], ["O", 0.8554, 0.9783, 0.7559], ["N", 0.7132, 0.7695, 0.8066], ["O", 0.824, 0.8293, 0.9155], ["O", 0.3112, 0.6423, 0.6423], ["Ta", 0.6277, 0.2055, 0.7283], ["N", 0.6634, 0.8379, 0.9619], ["N", 0.3596, 0.1928, 0.6449], ["O", 0.4893, 0.6629, 0.6927], ["N", 0.4892, 0.995, 0.6432], ["Al", 0.907, 0.222, 0.8375], ["O", 0.8976, 0.0863, 0.8163], ["O", 0.9, 0.4188, 0.7024], ["O", 0.3586, 0.3535, 0.6973], ["N", 0.8389, 0.7166, 0.646], ["O", 0.1391, 0.984, 0.9084], ["Al", 0.029, 0.5003, 0.7983], ["Al", 0.1731, 0.9386, 0.7809], ["O", 0.0421, 0.5371, 0.9641], ["Al", 0.5197, 0.175, 0.9452], ["O", 0.7598, 0.1651, 0.8642], ["O", 0.9731, 0.7169, 0.7124], ["Al", 0.4681, 0.6649, 0.8789], ["Ta", 0.0387, 0.8152, 0.8861], ["O", 0.4841, 0.5795, 0.7517], ["O", 0.0059, 0.0245, 0.6418], ["O", 0.1564, 0.3244, 0.6458], ["Ta", 0.511, 0.3586, 0.6678], ["Ta", 0.3543, 0.0127, 0.664], ["O", 0.0797, 0.6706, 0.8142], ["Al", 0.0823, 0.1584, 0.6722], ["Ta", 0.3068, 0.7955, 0.8324], ["N", 0.3412, 0.1712, 0.9589], ["Al", 0.7076, 0.7347, 0.8483], ["Al", 0.4199, 0.8912, 0.7607], ["O", 0.1634, 0.4566, 0.8055], ["Al", 0.7427, 0.293, 0.8896], ["Ta", 0.676, 0.6723, 0.9366], ["O", 0.6587, 0.3192, 0.9644], ["O", 0.6453, 0.5133, 0.9137], ["O", 0.8069, 0.6645, 0.9648], ["N", 0.3041, 0.9766, 0.809], ["O", 0.6671, 0.5369, 0.6934], ["O", 0.184, 0.4933, 0.6981], ["O", 0.3082, 0.9128, 0.702], ["N", 0.3315, 0.3556, 0.9054], ["N", 0.9912, 0.4695, 0.6455], ["Ta", 0.3671, 0.5111, 0.7157], ["O", 0.3357, 0.6666, 0.8557], ["O", 0.4962, 0.083, 0.7558], ["Ta", 0.818, 0.3074, 0.6647], ["O", 0.0658, 0.3179, 0.8597], ["O", 0.6497, 0.8244, 0.6403], ["O", 0.7828, 0.555, 0.8074], ["O", 0.0258, 0.6741, 0.9123], ["O", 0.5476, 0.5624, 0.8631], ["O", 0.345, 0.7012, 0.9645], ["Ta", 0.1814, 0.672, 0.9346], ["Ta", 0.8481, 0.009, 0.9387], ["N", 0.3793, 0.7518, 0.7914], ["O", 0.7057, 0.3954, 0.8637], ["O", 0.7663, 0.6673, 0.7512], ["O", 0.8334, 0.1676, 0.6412], ["O", 0.7073, 0.1354, 0.6957], ["N", 0.0004, 0.0026, 0.9624], ["O", 0.5963, 0.2512, 0.8088], ["O", 0.2014, 0.5353, 0.912], ["O", 0.9942, 0.1978, 0.7018], ["O", 0.0003, 0.4857, 0.7598], ["Al", 0.1624, 0.0031, 0.9466], ["O", 0.2133, 0.4399, 0.7488], ["Ta", 0.141, 0.8918, 0.7209], ["Ta", 0.0076, 0.3722, 0.7293], ["Ta", 0.6721, 0.7063, 0.6685], ["O", 0.3491, 0.8276, 0.9185], ["O", 0.4957, 0.4995, 0.9639], ["O", 0.8248, 0.2092, 0.7438], ["O", 0.105, 0.0029, 0.6886], ["Al", 0.7418, 0.3922, 0.8265], ["N", 0.1732, 0.8674, 0.644], ["Al", 0.3398, 0.3467, 0.9457], ["O", 0.8891, 0.3655, 0.8198], ["O", 0.6973, 0.3949, 0.7399], ["O", 0.1679, 0.8472, 0.9631]]}, "structure_after_r2scan": {"lattice_angstrom": [[9.228, 5.328, 0.0], [-9.228, 5.328, 0.0], [0.0, 0.0, 45.224]], "sites_fractional": [["Si", 0.9966, 0.4955, 0.6073], ["Si", 0.1686, 0.8361, 0.6059], ["Si", 0.9993, 0.0038, 0.6046], ["Si", 0.1653, 0.3288, 0.6068], ["Si", 0.329, 0.6626, 0.6068], ["Si", 0.3374, 0.1685, 0.6062], ["Si", 0.503, 0.5017, 0.606], ["Si", 0.6609, 0.8301, 0.6046], ["Si", 0.4993, 0.9975, 0.6058], ["Si", 0.6673, 0.3334, 0.6062], ["Si", 0.8335, 0.6734, 0.6078], ["Si", 0.8317, 0.1638, 0.6044], ["C", 0.1634, 0.665, 0.593], ["C", 0.3344, 0.0014, 0.5914], ["C", 0.1685, 0.1672, 0.5925], ["C", 0.3321, 0.4966, 0.593], ["C", 0.4954, 0.8296, 0.5919], ["C", 0.5017, 0.3343, 0.592], ["C", 0.6671, 0.6671, 0.5915], ["C", 0.8307, 0.9977, 0.5918], ["C", 0.6666, 0.1666, 0.5919], ["C", 0.8335, 0.5031, 0.5938], ["C", 0.0004, 0.8361, 0.5923], ["C", 0.0007, 0.3312, 0.592], ["Si", 0.1658, 0.6663, 0.5509], ["Si", 0.3335, 0.0004, 0.5502], ["Si", 0.1675, 0.1671, 0.5503], ["Si", 0.3329, 0.4991, 0.5507], ["Si", 0.4984, 0.8322, 0.5503], ["Si", 0.5005, 0.3333, 0.5503], ["Si", 0.6669, 0.6663, 0.5502], ["Si", 0.8326, 0.9993, 0.5499], ["Si", 0.6662, 0.1667, 0.5502], ["Si", 0.8335, 0.501, 0.5511], ["Si", 0.9998, 0.8334, 0.5504], ["Si", 0.0006, 0.3334, 0.5503], ["C", 0.1667, 0.5, 0.5365], ["C", 0.3333, 0.8333, 0.5365], ["C", 0.1667, 1.0, 0.5365], ["C", 0.3333, 0.3333, 0.5365], ["C", 0.5, 0.6667, 0.5365], ["C", 0.5, 0.1667, 0.5365], ["C", 0.6667, 0.5, 0.5365], ["C", 0.8333, 0.8333, 0.5365], ["C", 0.6667, 1.0, 0.5365], ["C", 0.8333, 0.3333, 0.5365], ["C", 0.0, 0.6667, 0.5365], ["C", 0.0, 0.1667, 0.5365], ["Si", 0.1667, 0.5, 0.4946], ["Si", 0.3333, 0.8333, 0.4946], ["Si", 0.1667, 1.0, 0.4946], ["Si", 0.3333, 0.3333, 0.4946], ["Si", 0.5, 0.6667, 0.4946], ["Si", 0.5, 0.1667, 0.4946], ["Si", 0.6667, 0.5, 0.4946], ["Si", 0.8333, 0.8333, 0.4946], ["Si", 0.6667, 1.0, 0.4946], ["Si", 0.8333, 0.3333, 0.4946], ["Si", 0.0, 0.6667, 0.4946], ["Si", 0.0, 0.1667, 0.4946], ["C", 0.1667, 0.6667, 0.4807], ["C", 0.3333, 0.0, 0.4807], ["C", 0.1667, 0.1667, 0.4807], ["C", 0.3333, 0.5, 0.4807], ["C", 0.5, 0.8333, 0.4807], ["C", 0.5, 0.3333, 0.4807], ["C", 0.6667, 0.6667, 0.4807], ["C", 0.8333, 0.0, 0.4807], ["C", 0.6667, 0.1667, 0.4807], ["C", 0.8333, 0.5, 0.4807], ["C", 0.0, 0.8333, 0.4807], ["C", 0.0, 0.3333, 0.4807], ["Si", 0.1667, 0.6667, 0.4389], ["Si", 0.3333, 0.0, 0.4389], ["Si", 0.1667, 0.1667, 0.4389], ["Si", 0.3333, 0.5, 0.4389], ["Si", 0.5, 0.8333, 0.4389], ["Si", 0.5, 0.3333, 0.4389], ["Si", 0.6667, 0.6667, 0.4389], ["Si", 0.8333, 0.0, 0.4389], ["Si", 0.6667, 0.1667, 0.4389], ["Si", 0.8333, 0.5, 0.4389], ["Si", 0.0, 0.8333, 0.4389], ["Si", 0.0, 0.3333, 0.4389], ["C", 1.0, 0.5, 0.4251], ["C", 0.1667, 0.8333, 0.4251], ["C", 0.0, 0.0, 0.4251], ["C", 0.1667, 0.3333, 0.4251], ["C", 0.3333, 0.6667, 0.4251], ["C", 0.3333, 0.1667, 0.4251], ["C", 0.5, 0.5, 0.4251], ["C", 0.6667, 0.8333, 0.4251], ["C", 0.5, 1.0, 0.4251], ["C", 0.6667, 0.3333, 0.4251], ["C", 0.8333, 0.6667, 0.4251], ["C", 0.8333, 0.1667, 0.4251], ["Si", 1.0, 0.5, 0.3833], ["Si", 0.1667, 0.8333, 0.3833], ["Si", 0.0, 0.0, 0.3833], ["Si", 0.1667, 0.3333, 0.3833], ["Si", 0.3333, 0.6667, 0.3833], ["Si", 0.3333, 0.1667, 0.3833], ["Si", 0.5, 0.5, 0.3833], ["Si", 0.6667, 0.8333, 0.3833], ["Si", 0.5, 1.0, 0.3833], ["Si", 0.6667, 0.3333, 0.3833], ["Si", 0.8333, 0.6667, 0.3833], ["Si", 0.8333, 0.1667, 0.3833], ["C", 0.1667, 0.6667, 0.3693], ["C", 0.3333, 0.0, 0.3693], ["C", 0.1667, 0.1667, 0.3693], ["C", 0.3333, 0.5, 0.3693], ["C", 0.5, 0.8333, 0.3693], ["C", 0.5, 0.3333, 0.3693], ["C", 0.6667, 0.6667, 0.3693], ["C", 0.8333, 0.0, 0.3693], ["C", 0.6667, 0.1667, 0.3693], ["C", 0.8333, 0.5, 0.3693], ["C", 0.0, 0.8333, 0.3693], ["C", 0.0, 0.3333, 0.3693], ["H", 0.1667, 0.6667, 0.3457], ["H", 0.3333, 0.0, 0.3457], ["H", 0.1667, 0.1667, 0.3457], ["H", 0.3333, 0.5, 0.3457], ["H", 0.5, 0.8333, 0.3457], ["H", 0.5, 0.3333, 0.3457], ["H", 0.6667, 0.6667, 0.3457], ["H", 0.8333, 0.0, 0.3457], ["H", 0.6667, 0.1667, 0.3457], ["H", 0.8333, 0.5, 0.3457], ["H", 0.0, 0.8333, 0.3457], ["H", 0.0, 0.3333, 0.3457], ["Si", 0.0051, 0.5035, 0.9996], ["Si", 0.1654, 0.8326, 0.0002], ["Si", 0.9979, 0.9987, 0.0004], ["Si", 0.1673, 0.3328, 0.999], ["Si", 0.3344, 0.6702, 0.0006], ["Si", 0.3341, 0.1662, 0.9991], ["Si", 0.4989, 0.4995, 0.0007], ["Si", 0.6654, 0.8323, 0.9998], ["Si", 0.5014, 0.0001, 0.9997], ["Si", 0.6667, 0.3312, 0.9996], ["Si", 0.8291, 0.6643, 0.0003], ["Si", 0.8328, 0.1633, 0.0001], ["C", 0.1683, 0.6691, 0.0145], ["C", 0.3338, 0.9999, 0.0132], ["C", 0.1674, 0.1662, 0.0135], ["C", 0.3325, 0.5012, 0.0135], ["C", 0.501, 0.8349, 0.014], ["C", 0.4997, 0.3329, 0.0137], ["C", 0.6642, 0.6656, 0.0143], ["C", 0.8323, 0.998, 0.0145], ["C", 0.6675, 0.1655, 0.0139], ["C", 0.8344, 0.4992, 0.0128], ["C", 0.9984, 0.8312, 0.0137], ["C", 0.0002, 0.3329, 0.0126], ["Si", 0.167, 0.6674, 0.0558], ["Si", 0.3335, 0.0001, 0.0554], ["Si", 0.1671, 0.1667, 0.0553], ["Si", 0.333, 0.5002, 0.0555], ["Si", 0.5004, 0.834, 0.0557], ["Si", 0.4995, 0.3329, 0.0555], ["Si", 0.666, 0.6665, 0.0558], ["Si", 0.8329, 0.9994, 0.0558], ["Si", 0.6668, 0.1661, 0.0555], ["Si", 0.8335, 0.4996, 0.0552], ["Si", 0.9996, 0.8327, 0.0555], ["Si", 0.0, 0.3331, 0.0551], ["C", 0.1667, 0.5, 0.0695], ["C", 0.3333, 0.8333, 0.0695], ["C", 0.1667, 1.0, 0.0695], ["C", 0.3333, 0.3333, 0.0695], ["C", 0.5, 0.6667, 0.0695], ["C", 0.5, 0.1667, 0.0695], ["C", 0.6667, 0.5, 0.0695], ["C", 0.8333, 0.8333, 0.0695], ["C", 0.6667, 1.0, 0.0695], ["C", 0.8333, 0.3333, 0.0695], ["C", 0.0, 0.6667, 0.0695], ["C", 0.0, 0.1667, 0.0695], ["Si", 0.1667, 0.5, 0.1113], ["Si", 0.3333, 0.8333, 0.1113], ["Si", 0.1667, 1.0, 0.1113], ["Si", 0.3333, 0.3333, 0.1113], ["Si", 0.5, 0.6667, 0.1113], ["Si", 0.5, 0.1667, 0.1113], ["Si", 0.6667, 0.5, 0.1113], ["Si", 0.8333, 0.8333, 0.1113], ["Si", 0.6667, 1.0, 0.1113], ["Si", 0.8333, 0.3333, 0.1113], ["Si", 0.0, 0.6667, 0.1113], ["Si", 0.0, 0.1667, 0.1113], ["C", 0.1667, 0.6667, 0.1253], ["C", 0.3333, 0.0, 0.1253], ["C", 0.1667, 0.1667, 0.1253], ["C", 0.3333, 0.5, 0.1253], ["C", 0.5, 0.8333, 0.1253], ["C", 0.5, 0.3333, 0.1253], ["C", 0.6667, 0.6667, 0.1253], ["C", 0.8333, 0.0, 0.1253], ["C", 0.6667, 0.1667, 0.1253], ["C", 0.8333, 0.5, 0.1253], ["C", 0.0, 0.8333, 0.1253], ["C", 0.0, 0.3333, 0.1253], ["Si", 0.1667, 0.6667, 0.167], ["Si", 0.3333, 0.0, 0.167], ["Si", 0.1667, 0.1667, 0.167], ["Si", 0.3333, 0.5, 0.167], ["Si", 0.5, 0.8333, 0.167], ["Si", 0.5, 0.3333, 0.167], ["Si", 0.6667, 0.6667, 0.167], ["Si", 0.8333, 0.0, 0.167], ["Si", 0.6667, 0.1667, 0.167], ["Si", 0.8333, 0.5, 0.167], ["Si", 0.0, 0.8333, 0.167], ["Si", 0.0, 0.3333, 0.167], ["C", 1.0, 0.5, 0.1808], ["C", 0.1667, 0.8333, 0.1808], ["C", 0.0, 0.0, 0.1808], ["C", 0.1667, 0.3333, 0.1808], ["C", 0.3333, 0.6667, 0.1808], ["C", 0.3333, 0.1667, 0.1808], ["C", 0.5, 0.5, 0.1808], ["C", 0.6667, 0.8333, 0.1808], ["C", 0.5, 1.0, 0.1808], ["C", 0.6667, 0.3333, 0.1808], ["C", 0.8333, 0.6667, 0.1808], ["C", 0.8333, 0.1667, 0.1808], ["Si", 1.0, 0.5, 0.2227], ["Si", 0.1667, 0.8333, 0.2227], ["Si", 0.0, 0.0, 0.2227], ["Si", 0.1667, 0.3333, 0.2227], ["Si", 0.3333, 0.6667, 0.2227], ["Si", 0.3333, 0.1667, 0.2227], ["Si", 0.5, 0.5, 0.2227], ["Si", 0.6667, 0.8333, 0.2227], ["Si", 0.5, 1.0, 0.2227], ["Si", 0.6667, 0.3333, 0.2227], ["Si", 0.8333, 0.6667, 0.2227], ["Si", 0.8333, 0.1667, 0.2227], ["C", 0.1667, 0.6667, 0.2366], ["C", 0.3333, 0.0, 0.2366], ["C", 0.1667, 0.1667, 0.2366], ["C", 0.3333, 0.5, 0.2366], ["C", 0.5, 0.8333, 0.2366], ["C", 0.5, 0.3333, 0.2366], ["C", 0.6667, 0.6667, 0.2366], ["C", 0.8333, 0.0, 0.2366], ["C", 0.6667, 0.1667, 0.2366], ["C", 0.8333, 0.5, 0.2366], ["C", 0.0, 0.8333, 0.2366], ["C", 0.0, 0.3333, 0.2366], ["H", 0.1667, 0.6667, 0.2603], ["H", 0.3333, 0.0, 0.2603], ["H", 0.1667, 0.1667, 0.2603], ["H", 0.3333, 0.5, 0.2603], ["H", 0.5, 0.8333, 0.2603], ["H", 0.5, 0.3333, 0.2603], ["H", 0.6667, 0.6667, 0.2603], ["H", 0.8333, 0.0, 0.2603], ["H", 0.6667, 0.1667, 0.2603], ["H", 0.8333, 0.5, 0.2603], ["H", 0.0, 0.8333, 0.2603], ["H", 0.0, 0.3333, 0.2603], ["O", 0.9751, 0.1308, 0.9104], ["Al", 0.6199, 0.969, 0.8748], ["O", 0.5722, 0.8959, 0.7378], ["O", 0.7733, 0.8586, 0.696], ["N", 0.5245, 0.5065, 0.644], ["O", 0.1635, 0.8039, 0.8609], ["O", 0.5039, 0.1939, 0.6965], ["O", 0.832, 0.1405, 0.964], ["O", 0.6491, 0.9768, 0.9136], ["O", 0.5054, 0.6791, 0.9167], ["O", 0.6202, 0.8114, 0.8644], ["O", 0.1845, 0.3346, 0.9631], ["Ta", 0.4386, 0.1013, 0.8326], ["Ta", 0.0593, 0.3267, 0.8995], ["Ta", 0.4884, 0.3654, 0.8852], ["N", 0.465, 0.9515, 0.8513], ["N", 0.8754, 0.7408, 0.8562], ["O", 0.3842, 0.2114, 0.8561], ["Al", 0.1628, 0.4906, 0.6591], ["Al", 0.9399, 0.7058, 0.8214], ["O", 0.8965, 0.3427, 0.9054], ["Al", 0.8685, 0.9295, 0.7941], ["N", 0.6727, 0.3309, 0.6455], ["Ta", 0.6449, 0.5884, 0.7839], ["O", 0.5032, 0.0047, 0.9624], ["O", 0.5562, 0.2162, 0.9074], ["Al", 0.5031, 0.8383, 0.9383], ["Ta", 0.3294, 0.5358, 0.7851], ["Al", 0.0129, 0.8631, 0.6577], ["O", 0.144, 0.0057, 0.7496], ["Ta", 0.7622, 0.9897, 0.7239], ["O", 0.2202, 0.82, 0.7548], ["Al", 0.791, 0.5571, 0.7224], ["O", 0.4509, 0.4753, 0.8029], ["O", 0.9942, 0.8579, 0.7975], ["O", 0.8497, 0.9627, 0.7562], ["N", 0.7061, 0.753, 0.8063], ["O", 0.8203, 0.8191, 0.9154], ["O", 0.3062, 0.6357, 0.6422], ["Ta", 0.6249, 0.1907, 0.7285], ["N", 0.6591, 0.8298, 0.9614], ["N", 0.3564, 0.1836, 0.645], ["O", 0.4856, 0.6514, 0.692], ["N", 0.4898, 0.9911, 0.6432], ["Al", 0.8979, 0.2048, 0.8371], ["O", 0.8935, 0.0689, 0.8167], ["O", 0.8935, 0.4045, 0.7026], ["O", 0.3561, 0.3429, 0.6972], ["N", 0.8383, 0.7102, 0.6458], ["O", 0.1321, 0.9724, 0.9082], ["Al", 0.0226, 0.4818, 0.798], ["Al", 0.1651, 0.9186, 0.7808], ["O", 0.0381, 0.5295, 0.9643], ["Al", 0.513, 0.1669, 0.9455], ["O", 0.7496, 0.1474, 0.8635], ["O", 0.9705, 0.7012, 0.7123], ["Al", 0.4603, 0.6482, 0.879], ["Ta", 0.0274, 0.8029, 0.8863], ["O", 0.4785, 0.5673, 0.7513], ["O", 0.0056, 0.0181, 0.6418], ["O", 0.1548, 0.3181, 0.6456], ["Ta", 0.5085, 0.3483, 0.6678], ["Ta", 0.3516, 0.0022, 0.6638], ["O", 0.072, 0.652, 0.8139], ["Al", 0.0826, 0.1504, 0.6719], ["Ta", 0.2974, 0.7793, 0.8329], ["N", 0.3352, 0.1637, 0.959], ["Al", 0.6976, 0.7176, 0.8481], ["Al", 0.4141, 0.875, 0.761], ["O", 0.1565, 0.4373, 0.8049], ["Al", 0.7268, 0.2727, 0.8886], ["Ta", 0.6705, 0.6596, 0.9361], ["O", 0.6514, 0.312, 0.9642], ["O", 0.6409, 0.5036, 0.9124], ["O", 0.8019, 0.6565, 0.9646], ["N", 0.2961, 0.9588, 0.809], ["O", 0.6661, 0.526, 0.6931], ["O", 0.1794, 0.4834, 0.6979], ["O", 0.3065, 0.9031, 0.7017], ["N", 0.3294, 0.3452, 0.9057], ["N", 0.9865, 0.4606, 0.6453], ["Ta", 0.3628, 0.5006, 0.7152], ["O", 0.3271, 0.6505, 0.8559], ["O", 0.4894, 0.0667, 0.7552], ["Ta", 0.8143, 0.2994, 0.6644], ["O", 0.0535, 0.3079, 0.8596], ["O", 0.647, 0.8158, 0.6406], ["O", 0.7755, 0.5379, 0.8072], ["O", 0.0177, 0.6637, 0.9124], ["O", 0.5372, 0.5466, 0.8621], ["O", 0.3405, 0.6947, 0.9644], ["Ta", 0.1747, 0.6641, 0.9349], ["Ta", 0.8437, 0.9993, 0.9394], ["N", 0.3722, 0.7342, 0.7914], ["O", 0.6921, 0.372, 0.862], ["O", 0.7623, 0.6508, 0.751], ["O", 0.83, 0.1608, 0.6409], ["O", 0.7048, 0.1226, 0.6958], ["N", 0.9962, 0.9951, 0.9624], ["O", 0.5847, 0.2305, 0.8076], ["O", 0.1889, 0.5216, 0.9125], ["O", 0.9933, 0.1869, 0.7016], ["O", 0.9936, 0.4696, 0.7595], ["Al", 0.1576, 0.9947, 0.9464], ["O", 0.2088, 0.4276, 0.7483], ["Ta", 0.1376, 0.8778, 0.7207], ["Ta", 0.0042, 0.3582, 0.729], ["Ta", 0.6706, 0.697, 0.6682], ["O", 0.3428, 0.8163, 0.9182], ["O", 0.4919, 0.4933, 0.9636], ["O", 0.8221, 0.1939, 0.7438], ["O", 0.1039, 0.993, 0.6885], ["Al", 0.7312, 0.3715, 0.8249], ["N", 0.1718, 0.8608, 0.6436], ["Al", 0.334, 0.3391, 0.946], ["O", 0.879, 0.3452, 0.8185], ["O", 0.692, 0.3798, 0.7399], ["O", 0.1639, 0.8398, 0.9629]]}, "definitions": "The barrier for holes is the channel's valence edge less the insulator's, and that for electrons is the insulator's conduction edge less the channel's. By our own rule, the glass's valence edge passes over one filled level for every 20 anions, which in oxides usually puts it 0.2 to 0.7 eV under the highest, and with nitrogen can put it further. Its conduction edge passes over up to as many empty levels that are spread over fewer than ten atoms.", "run_times": ["r²SCAN and HSE06 on the channel's crystal (8 atoms): 8 s on 16 vCPUs (Intel Xeon).", "melt, quench and vibrations of the glass with PET-MAD, 6 runs (107 atoms): 2,196 to 2,547 s each on 4 vCPUs (AMD EPYC).", "r²SCAN relaxation of the glass in the DFT code, 6 runs (107 atoms): 166 to 390 s each on 16 vCPUs (AMD EPYC, Intel Xeon).", "levels of the glass in the DFT code, once with HSE06 and twice with dielectric-dependent PBE0, 6 runs (107 atoms): 155 to 775 s each on 16 vCPUs (AMD EPYC, Intel Xeon).", "melt and quench of the insulator on the channel with PET-MAD, 10 runs (286 atoms): 1,105 to 1,803 s each on 16 vCPUs (AMD EPYC).", "r²SCAN relaxation of the stack in the DFT code, 10 runs (382 atoms): 246 to 665 s each on 16 vCPUs (Intel Xeon)."]}